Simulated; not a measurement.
{"formula": "Cs2LiTlBr5", "space_group": "Cmc2_1", "property": "relaxed structure and formation energy", "method": {"name": "r²SCAN+rVV10", "program": "our DFT code"}, "notes": ["DFT took every step of the relaxation. No distortion of lower symmetry was looked for, except any that an order of spins or orbitals brings, so the crystal may be unstable against one.", "The values with spin–orbit coupling rest on a further run, with no atom moved. All the others leave it out. In our tests on six compounds, our DFT code and VASP differed by 0.01 eV per atom on average in the coupling's effect on the formation energy.", "The hull is built from a list of measured and predicted phases of these elements, in the same method. Most of those were relaxed by a learned potential and then loosely by DFT, which in a few left the potential's cell as it was.", "Without spin–orbit coupling, which lowers free atoms of Tl, Pb, Bi and Po, the cohesive energy is too high.", "The states at the Fermi level are averaged over about 0.1 eV.", "A label such as Cs1 counts that element's sites, in the structure's order.", "The formation energy is relative to bcc Cs, bcc Li, hcp Tl and solid Br₂.", "Our list of phases has no other structure of this formula, so none was compared."], "caution": "Some of these results are doubtful; see the notes after them.", "values": {"formation_energy_eV_per_atom": -1.471, "energy_above_hull_meV_per_atom": 97, "cohesive_energy_eV_per_atom": 2.91, "band_gap_eV": 0.0, "states_at_fermi_level_per_eV_per_atom": 0.09, "unenhanced_sommerfeld_coefficient_mJ_per_K2_per_mol_of_atoms": 0.21, "density_g_per_cm3": 4.47, "volume_Å3_per_atom": 36.16, "magnetic_order": "none", "formation_energy_with_spin_orbit_eV_per_atom": -1.458, "band_gap_with_spin_orbit_eV": 0.0, "states_at_fermi_level_with_spin_orbit_per_eV_per_atom": 0.09, "dimensions_of_bonding": 3, "is_polar": true, "nearest_neighbours_Å": {"Li–Br": 2.41, "Tl–Br": 2.77, "Cs–Br": 3.54}, "neighbours": {"Cs1": "9 Br (8 at 3.56 to 3.90 and 1 at 4.48 Å), 2 Li at 4.23 Å and 2 Tl at 4.47 Å", "Cs2": "9 Br at 3.54 to 4.28 Å and 1 Li at 3.91 Å", "Li": "3 Br (1 at 2.41 and 2 at 2.83 Å) [LiBr₃, with angles of 109 and 134°]", "Tl": "5 Br at 2.77 to 3.16 Å [distorted TlBr₅ trigonal bipyramid]", "Br1": "2 Tl at 2.77 Å (142° apart) and 4 Cs at 3.90 to 4.48 Å", "Br2": "2 Li at 2.83 Å (134° apart), 1 Tl at 3.16 Å and 3 Cs (1 at 3.69 and 2 at 3.84 Å)", "Br3": "1 Tl at 2.78 Å and 3 Cs (1 at 3.54 and 2 at 3.62 Å)", "Br4": "1 Li at 2.41 Å and 4 Cs (2 at 3.56 and 2 at 3.57 Å)", "Br5": "1 Tl at 2.90 Å and 4 Cs (2 at 3.57 and 2 at 3.61 Å)"}, "lowest_mixture_of_other_formulas": [{"formula": "Cs11Tl6Br29", "space_group": "C2", "share_of_atoms": 0.426, "formation_energy_eV_per_atom": -1.36, "structure_is_by_analogy": true}, {"formula": "Cs3Li2Br5", "space_group": "Imm2", "share_of_atoms": 0.401, "formation_energy_eV_per_atom": -1.931, "structure_is_from": "the Materials Project"}, {"formula": "TlBr", "space_group": "Pm-3m", "share_of_atoms": 0.111, "formation_energy_eV_per_atom": -0.954, "structure_is_from": "the Materials Project"}, {"formula": "LiBr", "space_group": "Fm-3m", "share_of_atoms": 0.062, "formation_energy_eV_per_atom": -1.736, "structure_is_from": "the Materials Project"}], "energy_above_that_mixture_meV_per_atom": 97, "lower_form_from_a_second_start": {"space_group": "Cmc2_1", "cell": {"a": 5.356, "b": 19.499, "c": 12.288}, "sites": [["Cs", "4a", 0, 0.1104, 0], ["Cs", "4a", 0, 0.1135, 0.3648], ["Li", "4a", 0, 0.2532, 0.5699], ["Tl", "4a", 0, 0.4103, 0.2191], ["Br", "4a", 0, 0.0593, 0.6752], ["Br", "4a", 0, 0.2998, 0.0487], ["Br", "4a", 0, 0.2958, 0.3651], ["Br", "4a", 0, 0.353, 0.6837], ["Br", "4a", 0, 0.4971, 0.4159]]}}, "structure": {"cell": {"a": 5.221, "b": 19.415, "c": 12.843}, "sites": [["Cs", "4a", 0, 0.1152, 0], ["Cs", "4a", 0, 0.1215, 0.3667], ["Li", "4a", 0, 0.2331, 0.6203], ["Tl", "4a", 0, 0.4196, 0.2224], ["Br", "4a", 0, 0.0536, 0.6642], ["Br", "4a", 0, 0.3019, 0.0529], ["Br", "4a", 0, 0.3032, 0.349], ["Br", "4a", 0, 0.3502, 0.6815], ["Br", "4a", 0, 0.4997, 0.4125]], "relaxed_in": "r²SCAN+rVV10", "before_relaxation": {"source": "a calculated one from the Alexandria database", "space_group": "Cmc2_1", "cell": {"a": 5.047, "b": 20.763, "c": 14.091}, "sites": [["Cs", "4a", 0, 0.11, 0], ["Cs", "4a", 0, 0.1294, 0.3592], ["Li", "4a", 0, 0.2386, 0.6088], ["Tl", "4a", 0, 0.4118, 0.2201], ["Br", "4a", 0, 0.0579, 0.6406], ["Br", "4a", 0, 0.2953, 0.0559], ["Br", "4a", 0, 0.3076, 0.3469], ["Br", "4a", 0, 0.3474, 0.674], ["Br", "4a", 0, 0.4986, 0.3824]]}}, "notes_on_the_results": {"notes": ["Through its 3 Br, Li shares corners with 2 Li (Li–Br–Li 134°) and 2 Tl. Through its 5 Br, Tl shares corners with 2 Li and 2 Tl (Tl–Br–Tl 142°). That count leaves out Cs.", "Started from a learned potential's guess instead, DFT relaxes the crystal into another form, with space group Cmc2_1 and 35.65 Å³ per atom, which is 4 meV per atom lower.", "Neighbours in that form: Cs1 has 9 Br at 3.55 to 4.11 Å and 2 Li at 3.87 Å. Cs2 has 9 Br at 3.54 to 4.10 Å and 1 Li at 3.71 Å. Li has 4 Br (1 at 2.40, 1 at 2.65 and 2 at 2.88 Å) [LiBr₄, with angles of 92, 107, 110 and 137°]. Tl has 5 Br at 2.79 to 3.01 Å [distorted TlBr₅ trigonal bipyramid]. Br1 has 2 Tl at 2.79 Å (147° apart) and 4 Cs at 3.95 to 4.11 Å. Br2 has 2 Li at 2.88 Å, 1 Tl at 3.01 Å and 3 Cs (1 at 3.74 and 2 at 3.89 Å). Br3 has 1 Li at 2.65 Å, 1 Tl at 2.86 Å and 3 Cs (1 at 3.56 and 2 at 3.64 Å). Br4 has 1 Li at 2.40 Å and 4 Cs (2 at 3.54 and 2 at 3.57 Å). Br5 has 1 Tl at 2.95 Å and 4 Cs (2 at 3.55 and 2 at 3.57 Å).", "The other values and the later notes are of the crystal, and not of that form.", "No moments survive from a start with parallel spins.", "Its electrons could fill whole bands, but these overlap the next by at least 1.56 eV."], "on_the_method": {"known_error": "On compounds with a large volume per atom in our tests, it missed measured formation enthalpies by 0.06 eV per atom and volumes by 1.7% on average. Its competing phases and elements may have used any of our builds. Put on one zero, their energies agreed within 0.13 meV per atom in nine of ten, but about one magnetic run in fifty ended in another state."}}, "run_times": {"relaxation_and_ground_state": ["The learned potential PET-MAD, first guess at the structure, which DFT may not use (18 atoms): 20 s on 4 vCPUs (AMD EPYC).", "Our DFT code, r²SCAN+rVV10 single point, 3 runs (18 atoms): from 25 s (48 k-points, light settings) to 66 s (20 k-points, spin-polarised) on 4 vCPUs (Intel Xeon), summing to 1.9 min.", "Our DFT code, r²SCAN+rVV10 single point, 3 runs (18 atoms, spin-polarised): from 11 s (48 k-points, light settings) to 17 s (20 k-points) on 16 vCPUs (Intel Xeon), summing to 42 s.", "Our DFT code, r²SCAN+rVV10 relaxation, 7 runs (18 atoms): from 15 s (48 k-points, 2 steps) to 72 s (81 k-points, 16 steps) on 16 vCPUs (Intel Xeon), summing to 4.0 min.", "Our DFT code, r²SCAN+rVV10 single point with band energies (18 atoms, 80 k-points, bands at 71 k-points): 30 s on 16 vCPUs (Intel Xeon).", "Our DFT code, r²SCAN+rVV10 single point with density of states (18 atoms, 48 k-points, 384-point k-mesh for the density of states): 44 s on 16 vCPUs (Intel Xeon).", "Our DFT code, r²SCAN+rVV10+SOC single point with density of states (18 atoms, 48 k-points, 384-point k-mesh for the density of states): 1.9 min on 16 vCPUs (Intel Xeon).", "Together these used 2.2 vCPU-hours."]}}